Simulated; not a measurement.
{"formula": "YCu2F6", "space_group": "C2/m", "property": "orbital make-up of the electronic states", "method": {"name": "r²SCAN+U (U = 3 eV on Cu), with Löwdin's projections of the states", "program": "our DFT code", "known_error": "In our tests on eleven compounds of Cr to Ni, VASP's U, which acts on other orbitals than our DFT code's, gave the d states 1 to 9 points more of the valence edge, in one made the lowest empty state another band's, and moved the d states' centre up by up to 0.4 eV and the anion's p down by up to 0.6 in the five where those were compared, while another choice of orbitals often changes a share by 10 to 60% of itself."}, "notes": ["Our DFT code projects the states on free atoms' orbitals, made orthogonal by Löwdin's method, and our own script averages over energy, so counts and shares are approximate.", "A shell's centre is the mean energy of the middle 80% of its filled states, over all its element's atoms, and its marks are the means around their 10% and 90% points. Its count includes its share of the bonds, so a formally empty shell has one too.", "What a shell has below the lowest energy that is counted, as in the 2s bands of N, O and F, is left out, so its count can be short.", "Energies are from the Fermi level, and states are counted down to −12 eV. A shell may have gaps between its marks, so its centre is a mean and needn't be a level. Weight in a distant band can pull a mark far out, and the centre too.", "The U lowers the filled states of the shell that it acts on and raises the empty ones, so these figures depend on its size.", "Densities of states are of both spins, and are converged to about 5%, except beside narrow peaks and in dips. Those at the Fermi level are averaged over about 0.1 eV, so beside a steep edge they take in its tail.", "The rest of the states lies in shells that aren't named, such as most elements' outer s, or in no orbital, as between the atoms. Most metals' empty p shells aren't projected on, so their neighbours' counts and shares take in part of that weight.", "The d shell of Y is wide enough to take in part of the neighbours' states, so its weight in the filled states and at the Fermi level can be too high.", "The remaining notes are on the crystal's structure and ground state.", "r²SCAN+U can choose the wrong magnetic order, or give one to a crystal that really has none."], "caution": "The crystal's structure or ground state is in some doubt; see the notes after the results.", "structure": {"cell": {"a": 10.842, "b": 3.926, "c": 7.121, "beta": 126.38}, "sites": [["Y", "2a", 0, 0, 0], ["Cu", "4i", 0.1795, 0, 0.6287], ["F", "4i", -0.0066, 0, 0.3025], ["F", "4i", 0.2542, 0, 0.3378], ["F", "4i", 0.3711, 0, 0.9536]], "relaxed_in": "r²SCAN+U (U = 3 eV on Cu)", "starting_structure": "a calculated one from the Alexandria database"}, "values": {"filled_shells": {"Y 4d": {"electrons_per_atom": 0.9, "centre_eV": -6.76, "lower_mark_eV": -7.6, "upper_mark_eV": -4.6}, "Cu 3d": {"electrons_per_atom": 9.5, "centre_eV": -3.0, "lower_mark_eV": -5.7, "upper_mark_eV": -1.9}, "F 2p": {"electrons_per_atom": 5.7, "centre_eV": -6.02, "lower_mark_eV": -7.4, "upper_mark_eV": -4.2}}, "states_at_the_fermi_level_per_eV_per_atom": 0.42, "mean_states_per_eV_per_atom_in_ranges_from_the_fermi_level": {"−1.5 to 0 eV": 0.074, "−0.3 to 0 eV": 0.34, "0 to 0.3 eV": 0.37, "0 to 1.5 eV": 0.074}, "shares_at_the_fermi_level_percent": {"Cu 3d": 83, "F 2p": 14, "Y 4d": 1, "the rest": 2}, "states_at_the_fermi_level_per_eV_per_atom_of_its_element": {"Y 4d": 0.025, "Cu 3d": 1.57, "F 2p": 0.089}}, "ground_state": {"method": "r²SCAN+U", "program": "our DFT code", "energy_above_hull_meV_per_atom": 127, "magnetic_order": "ferromagnetic", "kind_of_order_is_decided_in_this_method": false}, "notes_on_the_results": {"notes": ["Within 1.5 eV of the Fermi level the density of states, per eV and atom and averaged over about 0.1 eV, is highest (0.53) at +0.10 eV. It stays above half of that from −0.23 to +0.23 eV. Within 1.5 eV of the Fermi level it is lowest (0.000) at +1.15 eV.", "The remaining notes are on the crystal's structure and ground state.", "The lowest calculated mixture of competing phases rests on the fitted energy of Cu, with which that metal's compounds are usually off by 0.1 eV for each of its atoms, and seldom by over 0.3. Alloys and other metal-rich compounds of Cu are left out in r²SCAN+U, and one of them might lower the mixture.", "The magnetic order is undecided, since the lowest states are too close to rank with confidence.", "The electrons with a U may settle in several states, and this is the lowest that a search found in this cell.", "The crystal comes out as a metal with its U, which suits insulators: a U favours moments, and an order of charges or orbitals that would open a gap can be missed."]}, "run_times": {"this_property": ["Our DFT code, r²SCAN+U single point with density of states (9 atoms, 10×10×10 k-mesh, 19×19×19 k-mesh for the density of states, spin-polarised): 8.7 min on 16 vCPUs (AMD EPYC)."]}}